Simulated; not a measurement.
{"film": "phosphosilicate glass with one P to eight Si", "gas": "CH₄", "method": "Plane-wave PAW DFT in VASP 6.6.1, at Γ, in fixed periodic cells with one neutral molecule or atom of the gas. The learned potential PET-MAD-S 1.6, with D3, proposed the sites and paths, and chose the optimiser's steps. Any structure here was then relaxed on r²SCAN+rVV10's own forces, with a cutoff of 400 eV and VASP's standard PAW datasets for most non-metals. Those settings also gave the vibrations, and leave multiple bonds such as N₂'s about 1% too long. Energies are single points at those structures, with more accurate datasets and a cutoff of 600 eV, in r²SCAN+rVV10, rev-vdW-DF2, PBE0-D3(BJ) and r²SCAN. The last lacks long-range dispersion, and any of them may prefer another site or path than the first's. Spin is assumed to be absent. Energies have no zero-point or thermal term, unless they say so.", "cells": "The film is modelled by 5 periodic cells, with no surface, which were chosen from 12 for a low energy and a wide gap. Each was built from chosen groups, with no dangling bond, by Wooten, Winer and Weaire's bond switching on our own rough springs, at a chosen 2.2 g/cm³, so its chemistry is assumed, and a deposited film has more defects. The learned potential PET-MAD-S 1.6 then relaxed each, with or without a brief anneal, and kept whichever of 50 or more local disturbances lowered it, and r²SCAN+rVV10 relaxed it to zero stress. This case tried 5 of them, with their atoms relaxed again in VASP.", "check_against_measurements": "This case has no verdict of its own. r²SCAN+rVV10's medians, with zero-point energy, were compared with measurements by marks that were set beforehand. For He, Ne, H₂, O₂, Ar and N₂ in plain, melt-quenched amorphous SiO₂ they're 0.07 eV from silica glass's heats of solution on average, and five bind too strongly. That passes the mark of 0.1 eV, but is 64% of their mean size, so it shows little more than that they're small. SiO₂ of ordinary density that was built by bond switching does the same.", "known_errors": "These are in r²SCAN+rVV10, with percentages of the values' mean size. A case's cells scatter by 0.12 eV (33%) on average, as a standard deviation, so a median of five is itself rough. In cells of 22 films, nearly all of light elements, eight k-points, relaxing at the final settings, or single points in a second code (our DFT code) each moved the value by at most 0.006 eV (under 2%) on average, as did eight copies of the cell with one molecule, in the learned potential. A harder search from another seed found a site more than 0.05 eV lower in 1 of 30 cells, by 0.38 eV (57% of that one).", "film_alone": {"atoms_in_a_cell": {"Si": 32, "P": 4, "O": 74}, "density_g_per_cm3": 2.31, "median_gap_at_Γ_eV": {"r²SCAN+rVV10": 5.77, "rev-vdW-DF2": 5.05, "PBE0-D3(BJ)": 7.79, "r²SCAN": 5.9}}, "definitions": "A cell's energy of solution is that of moving one molecule or atom from the vacuum to the lowest site found in that cell, and is negative where it binds. The gas has to stay whole, with no new covalent bond, though it may bind to a metal's ion, and H₂O, NH₃, HF and H₂ to any cation. The potential relaxed it from dozens of starts in each cell, and r²SCAN+rVV10 from the lowest few of those. A real film also has rare sites that cells so small lack, which could hold the first of a gas more tightly. The gas's vibrations are harmonic, with the film held. One whose force constant is negative or under 0.05 eV/Å² is listed as soft, and is raised to that wherever it's used. The film's strain energy is that of its atoms as they stand, with the gas taken away, minus the relaxed film's. Two of the film's atoms count as bonded up to 0.33 Å beyond their covalent radii's sum, but not a metal to a metal, Si or Ge, nor two cations that only share an edge. A bond is listed as broken or made only if their distance also changes by more than 0.5 Å.", "cells_with_a_value": 5, "free_gas_in_r²SCAN+rVV10": {"bonds_Å": [1.09, 1.09, 1.09, 1.09], "wavenumbers_per_cm": [1320, 1320, 1320, 1560, 1560, 3020, 3140, 3140, 3150]}, "median_energy_of_solution_eV": {"r²SCAN+rVV10": -0.32, "rev-vdW-DF2": -0.27, "PBE0-D3(BJ)": -0.29, "r²SCAN": -0.04}, "methods_with_dispersion_agree": {"on_the_sign": true, "spread_eV": 0.05, "as_a_percent_of_r²SCAN+rVV10's": 16}, "r²SCAN+rVV10's_median_with_the_gas's_zero-point_energy_eV": -0.26, "by_cell": {"cell 1": {"energy_above_the_free_gas_eV": {"r²SCAN+rVV10": -0.32, "rev-vdW-DF2": -0.27, "PBE0-D3(BJ)": -0.29, "r²SCAN": -0.04}, "r²SCAN+rVV10": {"zero-point_energy_above_the_free_gas's_eV": 0.05, "gas's_wavenumbers_per_cm": ["soft", 110, 130, 160, 190, 300, 1300, 1310, 1320, 1540, 1540, 3010, 3130, 3130, 3140], "gas's_bonds_Å": [1.091, 1.091, 1.092, 1.092], "nearest_contacts_Å": "H···O 2.73, H···O 2.76, H···O 2.80, H···O 2.80, H···O 2.85, H···O 2.87", "gas's_Bader_charge": 0.01, "from_its_centre_to_the_untouched_film's_nearest_atom_Å": 3.07, "film's_largest_move_Å": "O 0.12", "film's_strain_energy_eV": 0.01, "film's_bonds_changed": "none", "gas's_atoms_from_its_centre_Å": "C 0.00 0.00 0.00; H -0.55 0.52 0.78; H 0.90 -0.44 0.43; H 0.29 0.71 -0.78; H -0.63 -0.78 -0.43", "film's_atoms_within_4_Å_of_that_centre": "O -1.50 -2.05 1.82; O 0.71 3.02 0.83; O 2.41 -1.03 -2.10; O -1.45 2.97 -0.66; O 0.25 -0.39 -3.36; O 0.13 -3.46 0.29; O -3.30 1.26 0.09; Si -0.21 -3.05 1.81; O 1.08 -2.37 2.56; Si -0.01 3.64 -0.48; O 0.83 3.23 -1.76; Si 1.84 -0.11 -3.31; O -2.16 0.59 -3.15; Si -1.30 -0.72 -3.63; O -3.74 -1.23 -0.43; O -1.87 -2.00 -2.87"}}, "cell 2": {"energy_above_the_free_gas_eV": {"r²SCAN+rVV10": -0.34, "rev-vdW-DF2": -0.32, "PBE0-D3(BJ)": -0.35, "r²SCAN": -0.09}, "r²SCAN+rVV10": {"zero-point_energy_above_the_free_gas's_eV": 0.04, "gas's_wavenumbers_per_cm": ["soft", 80, "soft", 110, 150, 200, 1300, 1310, 1310, 1540, 1540, 3010, 3120, 3130, 3140], "gas's_bonds_Å": [1.091, 1.092, 1.092, 1.093], "nearest_contacts_Å": "H···O 2.63, H···O 2.76, H···O 2.88, H···O 2.94, H···O 2.97, H···O 3.02", "gas's_Bader_charge": 0.01, "from_its_centre_to_the_untouched_film's_nearest_atom_Å": 3.19, "film's_largest_move_Å": "O 0.03", "film's_strain_energy_eV": 0.0, "film's_bonds_changed": "none", "gas's_atoms_from_its_centre_Å": "C 0.00 0.00 0.00; H -0.46 0.34 0.93; H 0.32 0.87 -0.58; H -0.73 -0.58 -0.57; H 0.87 -0.62 0.22", "film's_atoms_within_4_Å_of_that_centre": "O -2.93 1.30 -0.18; O 2.38 1.34 1.80; O -1.88 -2.73 1.23; O 0.43 -2.54 2.45; O 3.14 0.05 -1.68; O 2.97 -2.17 -0.11; O 1.05 -0.26 3.55; O -1.58 -3.07 -1.41; O -1.80 2.51 -2.28; O 0.27 -2.30 -3.13; Si 1.73 1.18 3.32; Si -3.08 1.70 -1.75; Si -1.16 -2.72 2.67"}}, "cell 3": {"energy_above_the_free_gas_eV": {"r²SCAN+rVV10": -0.37, "rev-vdW-DF2": -0.35, "PBE0-D3(BJ)": -0.36, "r²SCAN": -0.09}, "r²SCAN+rVV10": {"zero-point_energy_above_the_free_gas's_eV": 0.05, "gas's_wavenumbers_per_cm": [70, 100, 130, 140, 200, 210, 1300, 1310, 1320, 1540, 1550, 3010, 3120, 3130, 3150], "gas's_bonds_Å": [1.09, 1.092, 1.092, 1.092], "nearest_contacts_Å": "H···O 2.67, H···O 2.73, H···O 2.75, H···O 2.81, H···O 2.85, H···O 2.87", "gas's_Bader_charge": 0.0, "from_its_centre_to_the_untouched_film's_nearest_atom_Å": 3.27, "film's_largest_move_Å": "O 0.05", "film's_strain_energy_eV": 0.01, "film's_bonds_changed": "none", "gas's_atoms_from_its_centre_Å": "C 0.00 0.00 0.00; H -0.75 0.29 0.74; H 0.67 -0.75 0.43; H 0.58 0.88 -0.29; H -0.49 -0.42 -0.88", "film's_atoms_within_4_Å_of_that_centre": "O -1.21 3.04 -0.38; O 0.53 2.12 2.54; O 1.00 -0.31 3.23; O 2.55 -1.35 -1.87; O -0.16 -3.27 1.07; O 0.89 -3.15 -1.11; O -1.51 -2.97 -0.95; O -1.65 1.84 -2.60; Si 1.72 1.12 2.98; O -0.69 -0.50 -3.54; O 2.90 1.15 1.87; O 3.53 0.79 -0.67; P -0.30 -3.80 -0.39; Si 3.68 -0.80 -0.87; O 3.58 -1.47 0.62; Si -1.16 3.27 -1.98"}}, "cell 4": {"energy_above_the_free_gas_eV": {"r²SCAN+rVV10": -0.12, "rev-vdW-DF2": 0.0, "PBE0-D3(BJ)": -0.1, "r²SCAN": 0.17}, "r²SCAN+rVV10": {"zero-point_energy_above_the_free_gas's_eV": 0.08, "gas's_wavenumbers_per_cm": [100, 140, 180, 230, 310, 350, 1300, 1320, 1340, 1540, 1560, 3030, 3130, 3160, 3180], "gas's_bonds_Å": [1.087, 1.089, 1.091, 1.092], "nearest_contacts_Å": "H···O 2.48, H···O 2.54, H···O 2.57, H···O 2.60, H···O 2.62, H···O 2.65", "gas's_Bader_charge": 0.01, "from_its_centre_to_the_untouched_film's_nearest_atom_Å": 2.77, "film's_largest_move_Å": "O 0.24", "film's_strain_energy_eV": 0.08, "film's_bonds_changed": "none", "gas's_atoms_from_its_centre_Å": "C 0.00 0.00 0.00; H -0.71 -0.04 0.82; H 0.84 -0.66 0.20; H 0.36 1.03 -0.10; H -0.51 -0.31 -0.92", "film's_atoms_within_4_Å_of_that_centre": "O -2.22 1.83 0.00; O 0.73 -2.39 -1.77; O 3.14 0.26 0.32; O 1.83 1.01 2.48; O -3.23 -0.53 0.26; O 2.47 -0.46 -2.16; O -0.07 2.65 1.98; O 0.92 -3.20 0.78; P 0.50 1.73 2.95; O -0.44 0.57 3.39; O -1.36 -3.19 -0.49; Si 0.23 -3.44 -0.68; Si 3.09 1.35 1.48; O 0.44 -1.90 3.19; Si -3.61 1.02 0.00; Si -1.97 3.06 -1.03; Si 1.84 -1.83 -2.77; Si 3.65 -0.22 -1.11; O -0.74 0.33 -3.91; O -1.86 2.45 -2.55; Si 0.33 -3.26 2.29"}}, "cell 5": {"energy_above_the_free_gas_eV": {"r²SCAN+rVV10": -0.31, "rev-vdW-DF2": -0.26, "PBE0-D3(BJ)": -0.28, "r²SCAN": -0.03}, "r²SCAN+rVV10": {"zero-point_energy_above_the_free_gas's_eV": 0.07, "gas's_wavenumbers_per_cm": [110, 130, 160, 200, 260, 300, 1310, 1320, 1330, 1550, 1560, 3010, 3120, 3140, 3150], "gas's_bonds_Å": [1.09, 1.092, 1.092, 1.092], "nearest_contacts_Å": "H···O 2.53, H···O 2.60, H···O 2.61, H···O 2.72, H···O 2.79, H···O 2.79", "gas's_Bader_charge": 0.01, "from_its_centre_to_the_untouched_film's_nearest_atom_Å": 2.99, "film's_largest_move_Å": "O 0.29", "film's_strain_energy_eV": 0.02, "film's_bonds_changed": "none", "gas's_atoms_from_its_centre_Å": "C 0.00 0.00 0.00; H -0.23 0.89 0.59; H 0.37 -0.80 0.64; H 0.77 0.22 -0.74; H -0.91 -0.33 -0.50", "film's_atoms_within_4_Å_of_that_centre": "O 0.58 -2.36 -1.89; O 2.52 1.14 1.43; O -1.95 -1.94 1.71; O 0.37 2.55 -2.08; O -0.93 -0.37 3.27; O -2.23 2.09 -1.76; O 0.81 3.16 1.35; O -2.69 -2.23 -0.65; Si 2.28 2.64 0.91; O 2.43 1.05 -2.46; P -1.01 -1.91 2.95; P 1.94 2.37 -2.12; O 2.84 -1.45 1.93; O -1.69 -1.55 -2.95; O 2.38 2.82 -0.69; Si -0.17 -1.95 -3.25; O 0.28 -2.58 2.79; Si 2.81 0.03 2.57; Si -1.07 2.39 -2.83; O 3.15 -2.16 -1.08"}}}, "run_times": ["r²SCAN+rVV10 relaxation and vibrations of the free gas, in VASP (5 atoms): 632 s on 16 vCPUs (Intel Xeon).", "single points in r²SCAN+rVV10, then rev-vdW-DF2, then r²SCAN, then PBE0-D3(BJ), in VASP, 17 runs (5 to 115 atoms): 166 to 2,009 s each on 16 vCPUs (AMD EPYC, Intel Xeon).", "r²SCAN+rVV10 relaxation of the film alone, in VASP, 10 runs (110 atoms): 235 to 750 s each on 16 vCPUs (AMD EPYC, Intel Xeon).", "the search for sites and paths with the learned potential PET-MAD-S 1.6, 5 runs (115 atoms): 3,533 to 10,033 s each on 16 vCPUs (AMD EPYC).", "r²SCAN+rVV10 relaxation of the gas at a site, in VASP, 17 runs (115 atoms): 146 to 439 s each on 16 vCPUs (AMD EPYC, Intel Xeon).", "r²SCAN+rVV10 search for the saddle at a top, in VASP, 14 runs (115 atoms): 344 to 1,674 s each on 16 vCPUs (AMD EPYC, Intel Xeon).", "r²SCAN+rVV10 relaxations from both sides of the highest top, in VASP, 5 runs (115 atoms): 871 to 3,189 s each on 16 vCPUs (AMD EPYC, Intel Xeon).", "single points in r²SCAN+rVV10, in VASP, 10 runs (110 atoms): 182 to 479 s each on 16 vCPUs (AMD EPYC, Intel Xeon).", "r²SCAN+rVV10 vibrations of the gas in the held film, in VASP, 10 runs (115 atoms): 1,108 to 1,793 s each on 16 vCPUs (AMD EPYC, Intel Xeon)."]}